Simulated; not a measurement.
{"material": "amorphous Si₅₅Al₄₀Ti₅ oxide", "family": "silicate glasses and oxynitrides", "design": {"base": "Si", "second": "Al", "second_percent": 40, "third": "Ti", "third_percent": 5, "fourth": null, "fourth_percent": 0, "nitrogen": 0}, "nominal_atomic_percent": {"Al": 14.29, "O": 64.29, "Si": 19.64, "Ti": 1.79}, "method": "One cell of this glass, which learned potentials quenched from the melt and DFT then relaxed. One cell's values scatter about the glass's. Springs kept the hot anions from pairing. So fast a quench leaves more disorder than a real glass has, and the composition may really crystallise or unmix. VASP then calculated the cells in r²SCAN+rVV10 at one k-point, without spin. A cell counts as relaxed if no force is over 0.15 eV/Å. A learned potential proposes how the ions follow a strain or a field, and directions in which it slides are pinned. That can leave one cell's modulus a fifth too high. The moduli are Voigt's averages, an upper bound. Neighbours are counted within 1.32 times the cation's usual distance to its three nearest anions, and their means are over the cations. The mean bond length averages each kind of bond's median. The formation energy is from the elements' crystals and molecules, whose runs had their own cutoff and k-meshes, with no correction. The electrons' responses are plain r²SCAN's. The spectrum is of independent electrons on a finer mesh, with the empty bands raised by HSE06's shift. Tauc's line is fitted where α is 30,000 to 200,000 per cm, and no gap is given where it ends well below the cells' lowest transitions. The index is at 633 nm, from ε∞ in a finite field, with that spectrum's dispersion.", "check_against_measurements": {"summary": "Against measurements on dense films and bulk glasses of oxides and oxynitrides, this method's mean error, and its root-mean-square error in a change, were: density 1% low and 5% (45 cases); Young's modulus 18% low and 21% (29 cases); index 1% high and 3% (34 cases); dielectric constant κ 3% low and 37% (76 cases); Tauc gap 13% low and 23% (31 cases, and 1 with no value). Over amorphous materials of all sorts, they were 1% high and 2% for 50 bond lengths, and 1% high and 13% for 53 coordination numbers. No formation energy or thermal conductivity was compared.", "properties": {"density": {"bar": "met", "least_change_taken_as_resolved": "12%"}, "Young's modulus": {"bar": "missed, with an error in a change of 21% (23% among films), against a bar of 11% and 64% for predicting no change", "least_change_taken_as_resolved": "26%"}, "refractive index": {"bar": "missed, with an error in a change of 4.1% among films, against a bar of 3.5% and 19% for predicting no change", "least_change_taken_as_resolved": "7%"}, "dielectric constant κ": {"bar": "missed, with an error in a change of 37% (45% among films), against a bar of 15% and 90% for predicting no change", "least_change_taken_as_resolved": "57%"}, "Tauc gap": {"bar": "missed, with an error in a change of 23%, against a bar of 9% and 39% for predicting no change", "least_change_taken_as_resolved": "26%"}, "mean bond length": {"bar": "missed, with an error in a change of 2.7% among films, against a bar of 2% and 22% for predicting no change", "least_change_taken_as_resolved": "4%"}, "mean coordination number": {"bar": "missed, with an error in a change of 13% (15% among films), against a bar of 10% and 69% for predicting no change", "least_change_taken_as_resolved": "17%"}}}, "atoms_in_the_cell": {"Al": 14, "O": 63, "Si": 20, "Ti": 1}, "density_g_per_cm3": 2.266, "youngs_modulus_gpa": 75.881, "mean_coordination": 4.029, "mean_bond_length_angstrom": 1.673, "formation_energy_ev_per_atom": -3.031, "static_dielectric_constant": 4.52, "refractive_index": 1.496, "bulk_modulus_gpa": 50.87, "shear_modulus_gpa": 30.319, "electronic_dielectric_constant": 2.211, "hse06_gap_between_levels_at_gamma_ev": 5.444, "failures": [], "structure_from_the_learned_potential": {"cubic_cell_side_angstrom": 11.361, "positions_angstrom": {"Al": [[9.903, 5.401, 0.623], [8.501, 3.964, 6.205], [7.918, 11.156, 7.211], [2.696, 8.911, 9.816], [6.649, 11.04, 3.952], [2.846, 2.4, 6.207], [2.737, 10.495, 6.875], [7.243, 6.417, 1.127], [1.135, 4.156, 11.322], [8.595, 2.705, 10.737], [3.672, 2.018, 0.027], [0.271, 9.837, 10.541], [8.713, 4.934, 3.385], [2.485, 10.796, 1.369]], "O": [[3.944, 0.677, 1.25], [5.085, 0.401, 3.894], [3.572, 0.819, 7.03], [7.185, 3.628, 7.254], [9.827, 4.759, 6.906], [10.314, 6.789, 10.829], [10.248, 0.454, 4.613], [0.945, 8.276, 9.836], [6.959, 7.619, 4.572], [0.127, 4.846, 1.344], [0.713, 2.984, 2.99], [0.769, 3.104, 10.008], [5.743, 2.249, 2.239], [9.336, 1.574, 9.685], [3.176, 2.1, 3.199], [10.063, 9.319, 11.083], [7.962, 3.51, 2.868], [11.164, 6.516, 8.357], [2.482, 2.631, 8.065], [7.349, 9.573, 7.441], [1.016, 10.85, 6.537], [3.313, 9.862, 5.404], [1.315, 5.681, 10.496], [4.001, 5.948, 7.845], [5.444, 5.456, 9.834], [6.097, 7.076, 2.175], [3.825, 3.782, 6.039], [1.798, 8.03, 4.218], [8.849, 2.5, 5.347], [7.025, 3.205, 9.821], [0.403, 6.334, 5.803], [8.818, 5.941, 1.92], [3.018, 6.184, 5.52], [7.898, 7.646, 0.115], [7.082, 1.052, 8.046], [10.359, 4.762, 3.797], [1.495, 5.499, 3.527], [3.439, 1.08, 9.948], [9.666, 0.135, 7.437], [5.574, 5.73, 5.805], [7.7, 0.032, 5.406], [6.832, 4.839, 0.517], [6.586, 9.602, 3.074], [0.911, 4.373, 7.524], [7.712, 6.937, 6.961], [4.454, 8.14, 3.849], [5.966, 7.717, 8.679], [7.849, 0.966, 3.234], [11.301, 1.885, 7.882], [1.989, 9.97, 11.237], [9.56, 4.078, 11.015], [8.688, 8.104, 9.085], [1.329, 0.689, 1.761], [3.722, 7.541, 9.981], [1.317, 1.971, 5.556], [5.017, 2.548, 8.382], [7.964, 5.232, 4.985], [0.011, 11.187, 9.532], [7.909, 1.886, 0.736], [2.955, 9.834, 8.423], [2.261, 2.965, 0.836], [2.882, 9.883, 2.727], [4.746, 3.295, 11.156]], "Si": [[0.349, 6.754, 9.835], [6.994, 6.425, 5.616], [3.109, 9.023, 4.063], [6.636, 2.557, 8.281], [4.104, 5.346, 6.339], [10.354, 0.788, 8.787], [1.821, 2.115, 2.258], [0.946, 3.069, 8.446], [4.525, 1.309, 2.723], [7.411, 8.107, 8.061], [9.146, 8.089, 10.63], [5.985, 8.131, 3.358], [5.949, 4.23, 10.71], [0.327, 4.547, 2.994], [11.195, 5.517, 7.08], [8.784, 1.089, 4.65], [3.728, 1.61, 8.487], [4.755, 6.706, 9.079], [1.656, 6.535, 4.784], [7.37, 2.244, 2.169]], "Ti": [[0.035, 0.81, 6.072]]}}, "structure_relaxed_by_dft": {"cubic_cell_side_angstrom": 11.351, "positions_angstrom": {"Al": [[9.898, 5.405, 0.625], [8.489, 3.958, 6.199], [7.91, 11.146, 7.197], [2.691, 8.9, 9.818], [6.644, 11.036, 3.951], [2.854, 2.391, 6.189], [2.732, 10.488, 6.876], [7.234, 6.407, 1.131], [1.12, 4.143, 11.312], [8.591, 2.71, 10.721], [3.651, 2.014, 0.025], [0.274, 9.837, 10.529], [8.705, 4.933, 3.385], [2.485, 10.787, 1.369]], "O": [[3.936, 0.679, 1.251], [5.079, 0.406, 3.898], [3.569, 0.815, 7.021], [7.175, 3.634, 7.252], [9.81, 4.758, 6.901], [10.299, 6.785, 10.819], [10.247, 0.444, 4.593], [0.945, 8.27, 9.833], [6.953, 7.616, 4.568], [0.124, 4.84, 1.346], [0.702, 2.978, 2.992], [0.775, 3.095, 9.988], [5.745, 2.249, 2.237], [9.338, 1.602, 9.654], [3.176, 2.113, 3.192], [10.058, 9.315, 11.073], [7.964, 3.505, 2.875], [11.152, 6.516, 8.347], [2.483, 2.631, 8.042], [7.336, 9.565, 7.436], [1.013, 10.837, 6.544], [3.309, 9.852, 5.408], [1.303, 5.668, 10.486], [3.99, 5.931, 7.844], [5.441, 5.437, 9.823], [6.086, 7.063, 2.178], [3.829, 3.775, 6.023], [1.792, 8.029, 4.209], [8.853, 2.485, 5.365], [7.021, 3.198, 9.819], [0.394, 6.342, 5.796], [8.81, 5.934, 1.921], [3.008, 6.185, 5.525], [7.89, 7.634, 0.121], [7.078, 1.051, 8.037], [10.346, 4.755, 3.804], [1.493, 5.495, 3.526], [3.423, 1.072, 9.938], [9.653, 0.136, 7.423], [5.568, 5.734, 5.805], [7.698, 0.028, 5.4], [6.824, 4.827, 0.528], [6.573, 9.599, 3.067], [0.91, 4.372, 7.5], [7.72, 6.933, 6.949], [4.447, 8.129, 3.855], [5.964, 7.692, 8.664], [7.838, 0.969, 3.235], [11.3, 1.882, 7.852], [1.989, 9.962, 11.228], [9.56, 4.084, 11.0], [8.678, 8.095, 9.08], [1.325, 0.68, 1.77], [3.724, 7.533, 9.98], [1.326, 1.969, 5.533], [5.012, 2.55, 8.377], [7.949, 5.22, 4.978], [0.014, 11.188, 9.521], [7.919, 1.886, 0.733], [2.946, 9.818, 8.421], [2.243, 2.953, 0.832], [2.889, 9.88, 2.727], [4.739, 3.28, 11.153]], "Si": [[0.344, 6.749, 9.827], [6.991, 6.419, 5.611], [3.105, 9.017, 4.063], [6.631, 2.557, 8.279], [4.098, 5.341, 6.332], [10.349, 0.797, 8.763], [1.812, 2.113, 2.259], [0.95, 3.07, 8.424], [4.525, 1.315, 2.723], [7.406, 8.097, 8.051], [9.135, 8.085, 10.624], [5.976, 8.126, 3.357], [5.94, 4.216, 10.71], [0.323, 4.543, 2.994], [11.18, 5.519, 7.069], [8.783, 1.083, 4.645], [3.724, 1.609, 8.48], [4.75, 6.689, 9.073], [1.651, 6.535, 4.78], [7.372, 2.242, 2.166]], "Ti": [[0.045, 0.811, 6.047]]}}, "run_times": ["melt and quench on the learned potential PET-MAD-S 1.6 (with VASP's single points, to correct its pressure), 6 runs (98 to 101 atoms): 4,562 to 8,018 s each on 4 vCPUs (AMD EPYC, Intel Xeon).", "r²SCAN+rVV10 relaxation in VASP, 6 runs (98 to 101 atoms): 219 to 543 s each on 16 vCPUs (AMD EPYC, Intel Xeon).", "r²SCAN response to a field in VASP, 4 runs (98 to 101 atoms): 1,116 to 1,881 s each on 16 vCPUs (AMD EPYC).", "r²SCAN+rVV10 force constants in VASP, 4 runs (98 to 101 atoms): 425 to 674 s each on 16 vCPUs (AMD EPYC).", "r²SCAN+rVV10 elastic constants in VASP, 6 runs (98 to 101 atoms): 938 to 1,543 s each on 16 vCPUs (AMD EPYC).", "HSE06 levels in VASP, 4 runs (98 to 101 atoms): 106 to 249 s each on 16 vCPUs (AMD EPYC).", "r²SCAN optical spectrum in VASP, 4 runs (98 to 101 atoms): 571 to 705 s each on 16 vCPUs (AMD EPYC)."]}